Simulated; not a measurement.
{"formula": "CaCuMg6O8", "space_group": "P4/mmm", "property": "magnetic ground state among collinear orders", "method": {"name": "r²SCAN", "program": "dft", "known_error": "On oxides and halides that come out as metals without a U in our tests, it told rightly whether a magnet has a net moment or is an antiferromagnet in 25 of 44, and gave moments to 32 of 38 that have no magnetic order. Its competing phases and elements may have used any of our builds. Put on one zero, their energies agreed within 0.13 meV per atom in nine of ten, but about one magnetic run in fifty ended in another state."}, "notes": ["The moments are spins alone, and a site's is that within a sphere whose radius is about 0.4 of its atom's shortest bond.", "A label such as O1 counts that element's sites, in the structure's order.", "Without a U, r²SCAN can turn an insulating oxide or halide with moments into a metal.", "r²SCAN can give a metal moments that are too large, or that the real one lacks, and can choose the wrong order."], "caution": "Some of these results are doubtful; see the notes after them.", "values": {"magnetic_order": "antiferromagnetic", "kind_of_order_is_decided_in_this_method": false, "net_moment_μB_per_formula_unit": 0.0, "site_moments_μB": {"Cu": [0.65, -0.65], "O1": [0.1, -0.1], "O3": [0.08, -0.08]}, "list_of_orders": [{"order": "the ground state's order (spins opposed in none of the Cu–Cu pairs at 4.35 Å and all at 8.45 Å)", "energy_meV_per_magnetic_atom": -2.3}, {"order": "parallel spins", "energy_meV_per_magnetic_atom": 0}, {"order": "spins opposed in 1/4 of the Cu–Cu pairs at 4.35 Å and all at 8.45 Å", "energy_meV_per_magnetic_atom": 18.8}, {"order": "spins opposed in half of the Cu–Cu pairs at 4.35 Å and all at 8.45 Å", "energy_meV_per_magnetic_atom": 57}, {"order": "spins opposed in all of the Cu–Cu pairs at 4.35 Å and all at 8.45 Å", "energy_meV_per_magnetic_atom": 60}]}, "structure": {"cell": {"a": 4.345, "c": 8.452}, "sites": [["Ca", "1a", 0, 0, 0], ["Cu", "1b", 0, 0, 0.5], ["Mg", "1c", 0.5, 0.5, 0], ["Mg", "1d", 0.5, 0.5, 0.5], ["Mg", "4i", 0, 0.5, 0.2588], ["O", "2e", 0, 0.5, 0.5], ["O", "2f", 0, 0.5, 0], ["O", "2g", 0, 0, 0.2666], ["O", "2h", 0.5, 0.5, 0.2508]], "relaxed_in": "r²SCAN", "starting_structure": "a calculated one from the Alexandria database"}, "ground_state": {"method": "r²SCAN", "program": "dft", "energy_above_hull_meV_per_atom": 97}, "notes_on_the_results": {"notes": ["By their coarse meshes of k-points, the list's energies can be several meV off.", "The magnetic order is undecided, since the lowest states are too close to rank with confidence. One of them has a net moment of 1.0 μB per formula unit, and the values are for another. Spins are parallel out to 6.15 Å, and opposed in all of the Cu–Cu pairs at 8.45 Å and in none at 8.69 Å. The spins form alternating (001) layers, 8.5 Å apart. The pairs that O bridges at over 140° are Cu–O–Cu at 4.35 Å (180°), all parallel.", "This is the lowest state found from eight collinear starts. The list's distances and energies, per Cu, are from rougher runs with fewer k-points, on the structure relaxed from parallel spins. With the full k-points, and relaxed only where that promised a gain, this state lies 2.2 meV per Cu below parallel spins. Relaxing this order promised next to no gain, so its structure is the one to which the parallel start relaxed. The list leaves out further states, from +58 up.", "The Cu ions lie on a symmetry axis and, by a rough count from the net moment, may have their d level partly filled, and no run started from a Jahn–Teller distortion that alternates from ion to ion. So r²SCAN could have missed a gap that needs such a distortion, or an order of the orbitals or charges.", "The ground state's Fermi level lies about 0.8 eV below a gap of about 1.8 eV, with 2 holes between them for every 32 atoms."]}}